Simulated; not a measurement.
{"material": "Pnma NiSi(011) on Fddd TiGe₂(111)", "family": "joints between two conductors", "design": {"substrate": "TiGe2", "film": "NiSi", "fit": 1}, "method": "One abrupt interface between two stoichiometric slabs in vacuum, at 0 K, with the film strained to the substrate. Indices are on the axes of each space group's standard setting. Each crystal was relaxed beforehand in r²SCAN+rVV10 in VASP. The learned potential PET-MAD ranked its faces and endings, and with D3 chose the arrangement, and but for magnetic metals and some other magnets set the film's thinning and inner displacements and each slab's far face, which DFT holds as they are. r²SCAN+rVV10 in our DFT code (PAW, 480 eV, dipole correction) relaxed up to 6 Å on each side of the interface, and the same atoms of each slab alone, for up to three pairs of endings. The values are those of the pair with the highest work of separation less the cost of its two cuts, which is the potential's less what the bare slabs gain in DFT.", "check_against_measurements": {"summary": "The works were compared with published values for 30 pairs. The 6 pairs of solid elements, whose values rest on estimated surface energies, were 0.27 J/m² off (root mean square), but the 24 of a metal on a carbide, nitride or boride, mostly measured as liquid drops and then raised by 28% (the median by which the solid metals' calculated surface energies exceed their liquids' measured surface tensions), were 1.3 J/m² too high on average, and their differences hardly beat predicting none (1.15 against 1.26 J/m²). The work functions of 41 faces, nearly all of elements, were 0.31 eV off, and 0.11 eV too low on average. Works between other compounds, and the distance, are unchecked. About a fifth of the library was added after this comparison: most of its magnets, ordered alloys and semimetals, every crystal of over 24 atoms, and those with Pr, Nd or a noble gas.", "properties": {"work of separation": {"bar": "missed, with an error in a change of 1.18 J/m², against a bar of 0.45 and 1.44 for predicting no change", "least_change_taken_as_resolved": "1.45 J/m²"}, "contact potential": {"bar": "missed, with an error in a change of 0.41 eV, against a bar of 0.30 and 0.82 for predicting no change", "least_change_taken_as_resolved": "0.45 eV"}}}, "warnings": ["Nothing tests how far the two crystals would react in time, or whether this interface could be grown. Other faces, endings or oxygen contents can give very different values."], "caution": "Some of these results are doubtful; see the notes after them.", "substrate": {"formula": "TiGe2", "space_group": "Fddd", "lattice_lengths_A": [5.016, 8.589, 8.74], "face": "(111)", "cells_in_the_ending": 1, "outer_planes_before_relaxing": "Ge, Ge at 1.0 Å, Ti at 1.3 Å, Ti at 2.3 Å", "on_the_relaxed_bare_face": "each element's outermost atom lies at a depth of 0.0 Å for Ge and 1.1 Å for Ti", "bare_work_function_eV": 4.45}, "film": {"formula": "NiSi", "space_group": "Pnma", "lattice_lengths_A": [5.109, 3.329, 5.567], "face": "(011)", "cells_in_the_ending": 1, "outer_planes_before_relaxing": "Si₂, Ni₂ at 0.8 Å, Ni₂ at 1.1 Å, Si₂ at 1.9 Å", "on_the_relaxed_bare_face": "each element's outermost atom lies at a depth of 0.0 Å for Si and 0.8 Å for Ni", "note": "The lattice lengths are the unstrained crystal's, and the bare levels the strained film's.", "bare_work_function_eV": 4.8}, "fit": "3 cells of NiSi(011) on 4 of TiGe₂(111), with [100] along [10-1], in 97.0 Å² and 192 atoms; the film is strained by −1.0% and −1.4% in the plane and +1.2% along its normal", "values": {"work_of_separation_J_per_m2": 2.4, "shortest_distance_across_A": 2.27, "contact_potential_eV": 0.35}, "standard_errors": {}, "definitions": {"work_of_separation_J_per_m2": "The energy to part the interface into two relaxed slabs, with the film still strained.", "shortest_distance_across_A": "The shortest distance between an atom of the substrate and one of the film.", "contact_potential_eV": "The film's work function less the substrate's, on the bare faces that join."}, "search": ["the learned potential PET-MAD, with D3's dispersion, relaxed 32 placings, and has a work of separation of 2.59 J/m² for this one", "TiGe₂ ends, before relaxing and in one cell of its face, in Ge, Ge at 1.0 Å, Ti at 1.3 Å, Ti at 2.3 Å", "NiSi ends, before relaxing and in one cell of its face, in Si₂, Ni₂ at 0.8 Å, Ni₂ at 1.1 Å, Si₂ at 1.9 Å"], "other_endings": [], "bonding": "shortest distance across 2.27 Å (Ni–Ge, the film's atom first); contacts within 1.17 times their covalent radii and 0.7 Å of both atoms' shortest: Ni–Ge 11.3 per nm² at 2.27–2.67 Å, Si–Ge 7.2 per nm² at 2.43–2.56 Å, Si–Ti 8.2 per nm² at 2.50–3.14 Å, Ni–Ti 3.1 per nm² at 3.02–3.26 Å", "structure": {"cell_A": [[1.265, 4.877, 0.0], [-18.627, 4.877, 0.0], [0.0, 0.0, 38.4]], "symbols": "Ge Ge Ti Ti Ge Ge Ge Ge Ti Ti Ge Ge Ge Ge Ti Ti Ge Ge Ge Ge Ti Ti Ge Ge Ge Ge Ti Ti Ge Ge Ge Ge Ti Ti Ge Ge Ge Ge Ti Ti Ge Ge Ge Ge Ti Ti Ge Ge Ge Ge Ti Ti Ge Ge Ge Ge Ti Ti Ge Ge Ge Ge Ti Ti Ge Ge Ge Ge Ti Ti Ge Ge Si Si Ni Ni Ni Ni Si Si Si Si Ni Ni Ni Ni Si Si Si Si Ni Ni Ni Ni Si Si Si Si Ni Ni Ni Ni Si Si Si Si Ni Ni Ni Ni Si Si Si Si Ni Ni Ni Ni Si Si Si Si Ni Ni Ni Ni Si Si Si Si Ni Ni Ni Ni Si Si Si Si Ni Ni Ni Ni Si Si Si Si Ni Ni Ni Ni Si Si Si Si Ni Ni Ni Ni Si Si Si Si Ni Ni Ni Ni Si Si Si Si Ni Ni Ni Ni Si Si Si Si Ni Ni Ni Ni Si Si Si Si Ni Ni Ni Ni Si Si", "substrate_atoms": 72, "positions_from_the_learned_potential_A": [[-12.36, 7.51, 6.62], [-10.92, 5.35, 7.26], [-9.81, 7.7, 7.69], [-13.53, 4.83, 8.57], [-12.27, 7.08, 9.07], [-11.08, 4.21, 9.87], [-9.79, 6.47, 10.22], [-13.57, 3.56, 11.24], [-12.31, 5.82, 11.52], [-9.83, 7.75, 12.49], [-9.89, 5.19, 12.88], [-12.38, 7.1, 13.79], [-12.36, 4.47, 14.1], [-9.84, 6.39, 15.33], [-9.93, 3.81, 15.29], [-12.53, 5.79, 16.29], [-11.35, 8.07, 16.65], [-10.54, 4.39, 17.65], [-8.65, 2.63, 6.62], [-5.95, 5.35, 7.26], [-6.1, 2.83, 7.69], [-8.55, 4.83, 8.57], [-7.3, 7.08, 9.07], [-6.1, 4.21, 9.87], [-4.82, 6.47, 10.22], [-8.59, 3.56, 11.24], [-7.34, 5.82, 11.52], [-6.12, 2.87, 12.5], [-4.95, 5.19, 12.93], [-7.43, 7.0, 13.8], [-7.36, 4.35, 14.22], [-4.94, 6.46, 15.41], [-4.91, 3.87, 15.45], [-7.39, 5.7, 16.42], [-7.82, 3.18, 17.02], [-4.68, 2.64, 17.68], [-3.68, 2.63, 6.62], [-0.98, 5.35, 7.26], [-1.13, 2.83, 7.69], [-3.58, 4.83, 8.57], [-3.59, 2.21, 9.07], [-1.13, 4.21, 9.87], [-1.11, 1.59, 10.22], [-3.62, 3.56, 11.24], [-2.37, 5.82, 11.52], [-1.15, 2.9, 12.47], [0.05, 5.18, 12.77], [-3.74, 2.2, 13.81], [-2.44, 4.45, 14.06], [-1.15, 1.64, 14.94], [0.06, 3.94, 15.36], [-2.31, 5.72, 16.25], [-2.31, 3.17, 16.67], [-1.14, 0.82, 17.57], [-17.33, 7.51, 6.62], [-15.9, 5.35, 7.26], [-14.78, 7.7, 7.69], [-17.23, 9.71, 8.57], [-17.24, 7.08, 9.07], [-16.05, 4.21, 9.87], [-14.76, 6.47, 10.22], [-17.28, 8.44, 11.24], [-17.29, 5.82, 11.52], [-14.82, 7.77, 12.5], [-14.87, 5.18, 12.81], [-17.31, 7.16, 13.77], [-17.33, 4.56, 14.1], [-14.9, 6.49, 15.05], [-13.66, 8.74, 15.44], [-17.42, 5.96, 16.32], [-16.2, 8.25, 16.65], [-15.01, 5.39, 17.51], [-6.18, 3.16, 31.77], [-9.49, 3.17, 31.78], [-4.08, 3.5, 31.02], [-6.57, 6.72, 31.03], [-7.82, 4.39, 30.77], [-4.05, 6.16, 30.77], [-5.72, 4.85, 30.04], [-8.65, 6.34, 30.04], [-4.68, 2.69, 29.02], [-7.95, 2.85, 29.02], [-8.79, 4.78, 28.24], [-5.09, 6.29, 28.24], [-6.26, 4.02, 27.91], [-8.72, 7.34, 27.91], [-4.17, 4.44, 27.11], [-7.1, 5.95, 27.1], [-9.24, 3.9, 26.18], [-6.32, 2.4, 26.18], [-7.14, 4.33, 25.37], [-9.64, 7.5, 25.38], [-4.62, 3.58, 25.03], [-7.07, 6.91, 25.03], [-8.73, 5.63, 24.23], [-5.45, 5.51, 24.22], [-7.56, 3.49, 23.28], [-4.69, 1.98, 23.29], [-5.51, 3.9, 22.4], [-7.95, 7.07, 22.5], [-9.16, 4.77, 22.16], [-5.43, 6.5, 22.13], [-7.1, 5.29, 21.2], [-3.79, 5.09, 21.41], [-6.08, 3.07, 20.3], [-9.14, 3.18, 20.39], [-10.06, 5.16, 19.78], [-6.38, 6.69, 19.25], [-7.56, 4.44, 19.13], [-3.84, 6.02, 19.31], [-5.43, 4.9, 18.09], [-8.56, 6.42, 18.5], [0.03, 1.54, 31.77], [-3.28, 1.55, 31.78], [-16.5, 6.75, 31.02], [-0.36, 5.1, 31.03], [-1.61, 2.77, 30.77], [-16.46, 9.41, 30.77], [0.49, 3.23, 30.04], [-2.44, 4.72, 30.04], [-17.1, 5.94, 29.02], [-1.74, 1.22, 29.02], [-2.58, 3.15, 28.24], [1.12, 4.67, 28.24], [-0.05, 2.4, 27.91], [-2.51, 5.71, 27.91], [-16.59, 7.69, 27.11], [-0.89, 4.32, 27.1], [-3.03, 2.28, 26.18], [-0.11, 0.77, 26.18], [-0.93, 2.71, 25.37], [-3.43, 5.87, 25.38], [-17.04, 6.83, 25.03], [-0.86, 5.29, 25.03], [-2.53, 4.01, 24.23], [0.76, 3.89, 24.22], [-1.34, 1.82, 23.31], [-17.09, 5.18, 23.27], [-17.88, 7.13, 22.46], [-1.78, 5.43, 22.55], [-2.97, 3.13, 22.2], [0.81, 4.83, 22.14], [-0.87, 3.52, 21.43], [-16.29, 8.25, 21.15], [0.35, 1.36, 20.34], [-3.06, 1.51, 20.49], [-3.92, 3.47, 19.77], [-0.15, 4.91, 19.75], [-1.41, 2.66, 19.4], [-16.26, 9.26, 19.1], [0.52, 3.03, 18.28], [-2.17, 4.65, 18.65], [-12.39, 4.79, 31.77], [-15.7, 4.8, 31.78], [-10.29, 5.13, 31.02], [-12.78, 8.35, 31.03], [-14.03, 6.02, 30.77], [-10.26, 7.78, 30.77], [-11.92, 6.48, 30.04], [-14.86, 7.97, 30.04], [-10.89, 4.32, 29.02], [-14.16, 4.47, 29.02], [-15.0, 6.4, 28.24], [-11.3, 7.92, 28.24], [-12.47, 5.65, 27.91], [-14.92, 8.96, 27.91], [-10.38, 6.07, 27.11], [-13.31, 7.57, 27.1], [-15.45, 5.53, 26.18], [-12.52, 4.02, 26.18], [-13.35, 5.96, 25.37], [-15.85, 9.12, 25.38], [-10.83, 5.2, 25.03], [-13.27, 8.54, 25.03], [-14.94, 7.26, 24.23], [-11.66, 7.14, 24.22], [-13.83, 5.09, 23.29], [-10.84, 3.59, 23.32], [-11.7, 5.52, 22.56], [-14.22, 8.7, 22.38], [-15.42, 6.4, 22.15], [-11.61, 8.12, 22.21], [-13.29, 6.81, 21.43], [-9.98, 6.73, 21.47], [-12.2, 4.73, 20.5], [-15.56, 4.86, 20.3], [-16.3, 6.71, 19.12], [-12.61, 8.29, 19.83], [-13.74, 6.03, 19.32], [-10.05, 7.77, 19.46], [-11.65, 6.47, 18.62], [-14.32, 7.96, 18.32]], "relaxed_positions_A": [[-12.36, 7.51, 6.62], [-10.92, 5.35, 7.26], [-9.81, 7.7, 7.69], [-13.53, 4.83, 8.57], [-12.27, 7.08, 9.07], [-11.08, 4.21, 9.87], [-9.79, 6.47, 10.22], [-13.57, 3.56, 11.24], [-12.31, 5.82, 11.52], [-9.83, 7.76, 12.5], [-9.87, 5.2, 12.88], [-12.36, 7.12, 13.8], [-12.36, 4.48, 14.11], [-9.87, 6.42, 15.32], [-9.92, 3.84, 15.28], [-12.48, 5.8, 16.27], [-11.34, 8.1, 16.72], [-10.54, 4.4, 17.64], [-8.65, 2.63, 6.62], [-5.95, 5.35, 7.26], [-6.1, 2.83, 7.69], [-8.55, 4.83, 8.57], [-7.3, 7.08, 9.07], [-6.1, 4.21, 9.87], [-4.82, 6.47, 10.22], [-8.59, 3.56, 11.24], [-7.34, 5.82, 11.52], [-6.14, 2.88, 12.5], [-4.94, 5.19, 12.91], [-7.41, 7.02, 13.81], [-7.38, 4.38, 14.21], [-4.93, 6.47, 15.37], [-4.92, 3.89, 15.5], [-7.39, 5.69, 16.41], [-7.79, 3.18, 17.03], [-4.7, 2.61, 17.7], [-3.68, 2.63, 6.62], [-0.98, 5.35, 7.26], [-1.13, 2.83, 7.69], [-3.58, 4.83, 8.57], [-3.59, 2.21, 9.07], [-1.13, 4.21, 9.87], [-1.11, 1.59, 10.22], [-3.62, 3.56, 11.24], [-2.37, 5.82, 11.52], [-1.16, 2.91, 12.46], [0.06, 5.2, 12.78], [-3.74, 2.22, 13.81], [-2.43, 4.47, 14.06], [-1.16, 1.68, 14.97], [0.05, 3.97, 15.35], [-2.31, 5.71, 16.24], [-2.35, 3.18, 16.69], [-1.12, 0.75, 17.55], [-17.33, 7.51, 6.62], [-15.9, 5.35, 7.26], [-14.78, 7.7, 7.69], [-17.23, 9.71, 8.57], [-17.24, 7.08, 9.07], [-16.05, 4.21, 9.87], [-14.76, 6.47, 10.22], [-17.28, 8.44, 11.24], [-17.29, 5.82, 11.52], [-14.83, 7.8, 12.49], [-14.84, 5.21, 12.83], [-17.31, 7.19, 13.75], [-17.33, 4.6, 14.1], [-14.9, 6.55, 15.06], [-13.63, 8.78, 15.48], [-17.41, 6.02, 16.33], [-16.19, 8.34, 16.67], [-14.97, 5.42, 17.54], [-6.18, 3.17, 31.85], [-9.49, 3.18, 31.85], [-4.09, 3.51, 31.1], [-6.57, 6.74, 31.1], [-7.82, 4.4, 30.84], [-4.05, 6.17, 30.85], [-5.72, 4.86, 30.12], [-8.65, 6.35, 30.11], [-4.68, 2.7, 29.09], [-7.95, 2.86, 29.09], [-8.79, 4.79, 28.31], [-5.09, 6.3, 28.31], [-6.26, 4.03, 27.98], [-8.72, 7.35, 27.98], [-4.18, 4.45, 27.18], [-7.1, 5.96, 27.18], [-9.24, 3.91, 26.25], [-6.32, 2.41, 26.25], [-7.14, 4.35, 25.45], [-9.64, 7.51, 25.45], [-4.62, 3.59, 25.1], [-7.07, 6.92, 25.1], [-8.74, 5.64, 24.3], [-5.45, 5.52, 24.3], [-7.57, 3.51, 23.33], [-4.67, 1.98, 23.35], [-5.51, 3.91, 22.47], [-7.94, 7.08, 22.54], [-9.15, 4.79, 22.2], [-5.42, 6.5, 22.2], [-7.08, 5.31, 21.23], [-3.79, 5.1, 21.45], [-6.08, 3.09, 20.36], [-9.13, 3.19, 20.39], [-10.05, 5.17, 19.79], [-6.36, 6.7, 19.29], [-7.52, 4.45, 19.16], [-3.85, 6.03, 19.39], [-5.4, 4.9, 18.13], [-8.52, 6.43, 18.52], [0.03, 1.55, 31.85], [-3.28, 1.56, 31.85], [-16.5, 6.76, 31.1], [-0.36, 5.11, 31.1], [-1.61, 2.78, 30.84], [-16.47, 9.42, 30.85], [0.49, 3.24, 30.12], [-2.44, 4.73, 30.11], [-17.1, 5.95, 29.09], [-1.75, 1.23, 29.09], [-2.59, 3.16, 28.31], [1.12, 4.68, 28.31], [-0.05, 2.41, 27.98], [-2.51, 5.72, 27.98], [-16.59, 7.7, 27.18], [-0.89, 4.33, 27.18], [-3.03, 2.29, 26.25], [-0.11, 0.78, 26.25], [-0.93, 2.72, 25.45], [-3.43, 5.88, 25.45], [-17.04, 6.84, 25.1], [-0.86, 5.3, 25.1], [-2.53, 4.02, 24.3], [0.76, 3.9, 24.3], [-1.34, 1.83, 23.35], [-17.09, 5.19, 23.33], [-17.89, 7.13, 22.51], [-1.77, 5.43, 22.59], [-2.96, 3.14, 22.24], [0.81, 4.83, 22.18], [-0.87, 3.53, 21.43], [-16.27, 8.25, 21.2], [0.34, 1.36, 20.37], [-3.05, 1.51, 20.51], [-3.92, 3.48, 19.8], [-0.15, 4.91, 19.74], [-1.42, 2.66, 19.39], [-16.25, 9.25, 19.14], [0.53, 2.98, 18.29], [-2.19, 4.68, 18.66], [-12.39, 4.8, 31.85], [-15.7, 4.81, 31.85], [-10.29, 5.14, 31.1], [-12.78, 8.36, 31.1], [-14.03, 6.03, 30.84], [-10.26, 7.79, 30.85], [-11.93, 6.49, 30.12], [-14.86, 7.98, 30.11], [-10.89, 4.33, 29.09], [-14.16, 4.49, 29.09], [-15.0, 6.41, 28.31], [-11.3, 7.93, 28.31], [-12.47, 5.66, 27.98], [-14.93, 8.98, 27.98], [-10.38, 6.08, 27.18], [-13.31, 7.58, 27.18], [-15.45, 5.54, 26.25], [-12.53, 4.04, 26.25], [-13.35, 5.97, 25.45], [-15.85, 9.14, 25.45], [-10.83, 5.21, 25.1], [-13.28, 8.55, 25.1], [-14.94, 7.27, 24.3], [-11.66, 7.15, 24.3], [-13.82, 5.1, 23.35], [-10.83, 3.6, 23.37], [-11.69, 5.54, 22.6], [-14.22, 8.72, 22.46], [-15.41, 6.41, 22.22], [-11.61, 8.13, 22.26], [-13.3, 6.84, 21.48], [-9.97, 6.76, 21.48], [-12.19, 4.74, 20.52], [-15.55, 4.87, 20.36], [-16.29, 6.71, 19.18], [-12.59, 8.3, 19.87], [-13.74, 6.05, 19.38], [-10.04, 7.78, 19.46], [-11.67, 6.46, 18.62], [-14.33, 8.0, 18.41]], "largest_force_eV_per_A": 0.015}, "notes_on_the_results": {"warnings": ["The joined cell has rearranged, moving an atom of Ge in TiGe₂ by 2.7 Å, and another search could end elsewhere."]}, "run_times": ["structure search with the learned potential PET-MAD and D3 (192 atoms): 347 s on 16 vCPUs (AMD EPYC).", "r²SCAN+rVV10 relaxation of a slab in our DFT code, 3 runs (72 to 192 atoms): 169 to 1,446 s each on 16 vCPUs (Intel Xeon).", "r²SCAN+rVV10 single point of a slab in our DFT code, 3 runs (72 to 192 atoms): 223 to 723 s each on 16 vCPUs (Intel Xeon)."]}